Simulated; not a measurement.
{"series": "on several surfaces: first InMe₃ binds at X–H and loses Me as CH₄; and in this step O₃ enters a C–H bond of the grafted group's Me", "what_changes": "the surface", "about": "These values are gathered from the members' own records, and the series may have further members that aren't given here. A pair of members is compared in the methods that have both. The methods disagree on it if two put it in opposite orders, each by more than any stated margin, and it's otherwise too close to tell if one is within that margin. Signs are counted likewise. A percentage is null where the mean size is within the margin. Agreement between methods doesn't show that they're right.", "quantities": [{"quantity": "the barrier from the lowest earlier minimum on the surface to the saddle, in eV", "methods_and_checks": [{"for": ["hydroxylated bixbyite In₂O₃(111), with 3.4 bridging OH per nm²"], "about": "Plane-wave PAW DFT on slabs in the DFT code, with no zero-point terms. A learned potential proposed the structures, r²SCAN+rVV10 converged them, and any other method is a single point on those. This sort of step hasn't been checked against measurements. Where 17 of our saddles' energies from the gas were set against experiments, mostly for small molecules on silicon and metals, r²SCAN+rVV10 was off by 0.38 eV on average (70% of their mean size), and too low in 16. On the same structures the error was 0.30 eV (55%) in rev-vdW-DF2, 0.28 eV (51%) in RPBE. RPBE has no dispersion term, so can put a state that dispersion binds, as it does a large adsorbed molecule, far too high. The methods' agreement is therefore also counted without it."}, {"for": ["α-cristobalite SiO₂(101) with 4.9 single silanols per nm²"], "about": "Plane-wave PAW DFT on slabs in the DFT code, with no zero-point terms. A learned potential proposed the structures, r²SCAN+rVV10 converged them, and any other method is a single point on those. This sort of step hasn't been checked against measurements. Where 17 of our saddles' energies from the gas were set against experiments, mostly for small molecules on silicon and metals, r²SCAN+rVV10 was off by 0.38 eV on average (70% of their mean size), and too low in 16. On the same structures the error was 0.30 eV (55%) in rev-vdW-DF2, 0.28 eV (51%) in RPBE. RPBE has no dispersion term, so can put a state that dispersion binds, as it does a large adsorbed molecule, far too high. The methods' agreement is therefore also counted without it. A value “on a cluster” is a hybrid's on the slab, corrected to the named method on a cluster that is cut from it, and so isn't independent of that hybrid's."}], "members": [{"member": "hydroxylated bixbyite In₂O₃(111), with 3.4 bridging OH per nm²", "note": "Its own record lists a doubt.", "r²SCAN+rVV10": 0.91, "HSE06-D3(BJ)": 0.99, "rev-vdW-DF2": 0.81, "RPBE": 0.51, "ωB97M-V": 1.3}, {"member": "α-cristobalite SiO₂(101) with 4.9 single silanols per nm²", "note": "Its own record lists a doubt.", "r²SCAN+rVV10": 1.09, "HSE06-D3(BJ)": 1.01, "rev-vdW-DF2": 0.84, "RPBE": 0.66, "ωB97M-V": 1.16}], "agreement": {"margin": 0.03, "all methods but RPBE": {"on_each_member's_sign": {"agree": 2, "disagree": 0}, "on_each_pair's_order": {"agree": 0, "disagree": 1}}, "all methods": {"on_each_member's_sign": {"agree": 2, "disagree": 0}, "on_each_pair's_order": {"agree": 0, "disagree": 1}}, "HSE06-D3(BJ) against r²SCAN+rVV10": {"on_each_member's_sign": {"agree": 2, "disagree": 0}, "on_each_pair's_order": {"agree": 0, "disagree": 0, "too_close_to_tell": 1}, "mean_difference": 0.0, "mean_absolute_difference_as_percent_of_the_mean_size": 8.0, "mean_absolute_difference_in_changes_between_members_as_percent_of_their_mean_size": 88.9}, "rev-vdW-DF2 against r²SCAN+rVV10": {"on_each_member's_sign": {"agree": 2, "disagree": 0}, "on_each_pair's_order": {"agree": 0, "disagree": 0, "too_close_to_tell": 1}, "mean_difference": -0.175, "mean_absolute_difference_as_percent_of_the_mean_size": 17.5, "mean_absolute_difference_in_changes_between_members_as_percent_of_their_mean_size": 83.3}, "ωB97M-V against r²SCAN+rVV10": {"on_each_member's_sign": {"agree": 2, "disagree": 0}, "on_each_pair's_order": {"agree": 0, "disagree": 1}, "mean_difference": 0.23, "mean_absolute_difference_as_percent_of_the_mean_size": 23.0, "mean_absolute_difference_in_changes_between_members_as_percent_of_their_mean_size": 177.8}, "RPBE against r²SCAN+rVV10": {"on_each_member's_sign": {"agree": 2, "disagree": 0}, "on_each_pair's_order": {"agree": 1, "disagree": 0}, "mean_difference": -0.415, "mean_absolute_difference_as_percent_of_the_mean_size": 41.5, "mean_absolute_difference_in_changes_between_members_as_percent_of_their_mean_size": 16.7}}}, {"quantity": "the largest rise on the whole way from the reactants to the products, any desorption included, in eV", "methods_and_checks": [{"for": ["hydroxylated bixbyite In₂O₃(111), with 3.4 bridging OH per nm²"], "about": "Plane-wave PAW DFT on slabs in the DFT code, with no zero-point terms. A learned potential proposed the structures, r²SCAN+rVV10 converged them, and any other method is a single point on those. This sort of step hasn't been checked against measurements. Where 17 of our saddles' energies from the gas were set against experiments, mostly for small molecules on silicon and metals, r²SCAN+rVV10 was off by 0.38 eV on average (70% of their mean size), and too low in 16. On the same structures the error was 0.30 eV (55%) in rev-vdW-DF2, 0.28 eV (51%) in RPBE. RPBE has no dispersion term, so can put a state that dispersion binds, as it does a large adsorbed molecule, far too high. The methods' agreement is therefore also counted without it."}, {"for": ["α-cristobalite SiO₂(101) with 4.9 single silanols per nm²"], "about": "Plane-wave PAW DFT on slabs in the DFT code, with no zero-point terms. A learned potential proposed the structures, r²SCAN+rVV10 converged them, and any other method is a single point on those. This sort of step hasn't been checked against measurements. Where 17 of our saddles' energies from the gas were set against experiments, mostly for small molecules on silicon and metals, r²SCAN+rVV10 was off by 0.38 eV on average (70% of their mean size), and too low in 16. On the same structures the error was 0.30 eV (55%) in rev-vdW-DF2, 0.28 eV (51%) in RPBE. RPBE has no dispersion term, so can put a state that dispersion binds, as it does a large adsorbed molecule, far too high. The methods' agreement is therefore also counted without it. A value “on a cluster” is a hybrid's on the slab, corrected to the named method on a cluster that is cut from it, and so isn't independent of that hybrid's."}], "members": [{"member": "hydroxylated bixbyite In₂O₃(111), with 3.4 bridging OH per nm²", "note": "Its own record lists a doubt.", "r²SCAN+rVV10": 0.91, "HSE06-D3(BJ)": 0.99, "rev-vdW-DF2": 0.81, "RPBE": 0.82, "ωB97M-V": 1.3}, {"member": "α-cristobalite SiO₂(101) with 4.9 single silanols per nm²", "note": "Its own record lists a doubt.", "r²SCAN+rVV10": 1.09, "HSE06-D3(BJ)": 1.01, "rev-vdW-DF2": 0.84, "RPBE": 0.87, "ωB97M-V": 1.16}], "agreement": {"margin": 0.03, "all methods but RPBE": {"on_each_member's_sign": {"agree": 2, "disagree": 0}, "on_each_pair's_order": {"agree": 0, "disagree": 1}}, "all methods": {"on_each_member's_sign": {"agree": 2, "disagree": 0}, "on_each_pair's_order": {"agree": 0, "disagree": 1}}, "HSE06-D3(BJ) against r²SCAN+rVV10": {"on_each_member's_sign": {"agree": 2, "disagree": 0}, "on_each_pair's_order": {"agree": 0, "disagree": 0, "too_close_to_tell": 1}, "mean_difference": 0.0, "mean_absolute_difference_as_percent_of_the_mean_size": 8.0, "mean_absolute_difference_in_changes_between_members_as_percent_of_their_mean_size": 88.9}, "rev-vdW-DF2 against r²SCAN+rVV10": {"on_each_member's_sign": {"agree": 2, "disagree": 0}, "on_each_pair's_order": {"agree": 0, "disagree": 0, "too_close_to_tell": 1}, "mean_difference": -0.175, "mean_absolute_difference_as_percent_of_the_mean_size": 17.5, "mean_absolute_difference_in_changes_between_members_as_percent_of_their_mean_size": 83.3}, "ωB97M-V against r²SCAN+rVV10": {"on_each_member's_sign": {"agree": 2, "disagree": 0}, "on_each_pair's_order": {"agree": 0, "disagree": 1}, "mean_difference": 0.23, "mean_absolute_difference_as_percent_of_the_mean_size": 23.0, "mean_absolute_difference_in_changes_between_members_as_percent_of_their_mean_size": 177.8}, "RPBE against r²SCAN+rVV10": {"on_each_member's_sign": {"agree": 2, "disagree": 0}, "on_each_pair's_order": {"agree": 1, "disagree": 0}, "mean_difference": -0.155, "mean_absolute_difference_as_percent_of_the_mean_size": 15.5, "mean_absolute_difference_in_changes_between_members_as_percent_of_their_mean_size": 72.2}}}, {"quantity": "the saddle's energy from the gas, in eV", "methods_and_checks": [{"for": ["hydroxylated bixbyite In₂O₃(111), with 3.4 bridging OH per nm²"], "about": "Plane-wave PAW DFT on slabs in the DFT code, with no zero-point terms. A learned potential proposed the structures, r²SCAN+rVV10 converged them, and any other method is a single point on those. This sort of step hasn't been checked against measurements. Where 17 of our saddles' energies from the gas were set against experiments, mostly for small molecules on silicon and metals, r²SCAN+rVV10 was off by 0.38 eV on average (70% of their mean size), and too low in 16. On the same structures the error was 0.30 eV (55%) in rev-vdW-DF2, 0.28 eV (51%) in RPBE. RPBE has no dispersion term, so can put a state that dispersion binds, as it does a large adsorbed molecule, far too high. The methods' agreement is therefore also counted without it."}, {"for": ["α-cristobalite SiO₂(101) with 4.9 single silanols per nm²"], "about": "Plane-wave PAW DFT on slabs in the DFT code, with no zero-point terms. A learned potential proposed the structures, r²SCAN+rVV10 converged them, and any other method is a single point on those. This sort of step hasn't been checked against measurements. Where 17 of our saddles' energies from the gas were set against experiments, mostly for small molecules on silicon and metals, r²SCAN+rVV10 was off by 0.38 eV on average (70% of their mean size), and too low in 16. On the same structures the error was 0.30 eV (55%) in rev-vdW-DF2, 0.28 eV (51%) in RPBE. RPBE has no dispersion term, so can put a state that dispersion binds, as it does a large adsorbed molecule, far too high. The methods' agreement is therefore also counted without it. A value “on a cluster” is a hybrid's on the slab, corrected to the named method on a cluster that is cut from it, and so isn't independent of that hybrid's."}], "members": [{"member": "hydroxylated bixbyite In₂O₃(111), with 3.4 bridging OH per nm²", "note": "Its own record lists a doubt.", "r²SCAN+rVV10": 0.05, "HSE06-D3(BJ)": 0.35, "rev-vdW-DF2": 0.3, "RPBE": 0.82, "ωB97M-V": 0.46}, {"member": "α-cristobalite SiO₂(101) with 4.9 single silanols per nm²", "note": "Its own record lists a doubt.", "r²SCAN+rVV10": 0.27, "HSE06-D3(BJ)": 0.57, "rev-vdW-DF2": 0.52, "RPBE": 0.87, "ωB97M-V": 0.71}], "agreement": {"margin": 0.03, "all methods but RPBE": {"on_each_member's_sign": {"agree": 2, "disagree": 0}, "on_each_pair's_order": {"agree": 1, "disagree": 0}}, "all methods": {"on_each_member's_sign": {"agree": 2, "disagree": 0}, "on_each_pair's_order": {"agree": 1, "disagree": 0}}, "HSE06-D3(BJ) against r²SCAN+rVV10": {"on_each_member's_sign": {"agree": 2, "disagree": 0}, "on_each_pair's_order": {"agree": 1, "disagree": 0}, "mean_difference": 0.3, "mean_absolute_difference_as_percent_of_the_mean_size": 187.5, "mean_absolute_difference_in_changes_between_members_as_percent_of_their_mean_size": 0.0}, "rev-vdW-DF2 against r²SCAN+rVV10": {"on_each_member's_sign": {"agree": 2, "disagree": 0}, "on_each_pair's_order": {"agree": 1, "disagree": 0}, "mean_difference": 0.25, "mean_absolute_difference_as_percent_of_the_mean_size": 156.2, "mean_absolute_difference_in_changes_between_members_as_percent_of_their_mean_size": 0.0}, "ωB97M-V against r²SCAN+rVV10": {"on_each_member's_sign": {"agree": 2, "disagree": 0}, "on_each_pair's_order": {"agree": 1, "disagree": 0}, "mean_difference": 0.425, "mean_absolute_difference_as_percent_of_the_mean_size": 265.6, "mean_absolute_difference_in_changes_between_members_as_percent_of_their_mean_size": 13.6}, "RPBE against r²SCAN+rVV10": {"on_each_member's_sign": {"agree": 2, "disagree": 0}, "on_each_pair's_order": {"agree": 1, "disagree": 0}, "mean_difference": 0.685, "mean_absolute_difference_as_percent_of_the_mean_size": 428.1, "mean_absolute_difference_in_changes_between_members_as_percent_of_their_mean_size": 77.3}}}, {"quantity": "the adsorption energy, in eV", "methods_and_checks": [{"for": ["hydroxylated bixbyite In₂O₃(111), with 3.4 bridging OH per nm²"], "about": "Plane-wave PAW DFT on slabs in the DFT code, with no zero-point terms. A learned potential proposed the structures, r²SCAN+rVV10 converged them, and any other method is a single point on those. This sort of step hasn't been checked against measurements. Where 17 of our saddles' energies from the gas were set against experiments, mostly for small molecules on silicon and metals, r²SCAN+rVV10 was off by 0.38 eV on average (70% of their mean size), and too low in 16. On the same structures the error was 0.30 eV (55%) in rev-vdW-DF2, 0.28 eV (51%) in RPBE. RPBE has no dispersion term, so can put a state that dispersion binds, as it does a large adsorbed molecule, far too high. The methods' agreement is therefore also counted without it."}, {"for": ["α-cristobalite SiO₂(101) with 4.9 single silanols per nm²"], "about": "Plane-wave PAW DFT on slabs in the DFT code, with no zero-point terms. A learned potential proposed the structures, r²SCAN+rVV10 converged them, and any other method is a single point on those. This sort of step hasn't been checked against measurements. Where 17 of our saddles' energies from the gas were set against experiments, mostly for small molecules on silicon and metals, r²SCAN+rVV10 was off by 0.38 eV on average (70% of their mean size), and too low in 16. On the same structures the error was 0.30 eV (55%) in rev-vdW-DF2, 0.28 eV (51%) in RPBE. RPBE has no dispersion term, so can put a state that dispersion binds, as it does a large adsorbed molecule, far too high. The methods' agreement is therefore also counted without it. A value “on a cluster” is a hybrid's on the slab, corrected to the named method on a cluster that is cut from it, and so isn't independent of that hybrid's."}], "members": [{"member": "hydroxylated bixbyite In₂O₃(111), with 3.4 bridging OH per nm²", "note": "Its own record lists a doubt. In its adsorbed state a bond of the surface's own has already changed.", "r²SCAN+rVV10": -0.86, "HSE06-D3(BJ)": -0.65, "rev-vdW-DF2": -0.51, "RPBE": 0.31, "ωB97M-V": -0.84}, {"member": "α-cristobalite SiO₂(101) with 4.9 single silanols per nm²", "note": "Its own record lists a doubt. In its adsorbed state the surface is already a radical, so the gas has begun to react.", "r²SCAN+rVV10": -0.82, "HSE06-D3(BJ)": -0.44, "rev-vdW-DF2": -0.32, "RPBE": 0.2, "ωB97M-V": -0.45}], "agreement": {"margin": 0.03, "all methods but RPBE": {"on_each_member's_sign": {"agree": 2, "disagree": 0}, "on_each_pair's_order": {"agree": 1, "disagree": 0}}, "all methods": {"on_each_member's_sign": {"agree": 0, "disagree": 2}, "on_each_pair's_order": {"agree": 0, "disagree": 1}}, "HSE06-D3(BJ) against r²SCAN+rVV10": {"on_each_member's_sign": {"agree": 2, "disagree": 0}, "on_each_pair's_order": {"agree": 1, "disagree": 0}, "mean_difference": 0.295, "mean_absolute_difference_as_percent_of_the_mean_size": 35.1, "mean_absolute_difference_in_changes_between_members_as_percent_of_their_mean_size": 425.0}, "rev-vdW-DF2 against r²SCAN+rVV10": {"on_each_member's_sign": {"agree": 2, "disagree": 0}, "on_each_pair's_order": {"agree": 1, "disagree": 0}, "mean_difference": 0.425, "mean_absolute_difference_as_percent_of_the_mean_size": 50.6, "mean_absolute_difference_in_changes_between_members_as_percent_of_their_mean_size": 375.0}, "ωB97M-V against r²SCAN+rVV10": {"on_each_member's_sign": {"agree": 2, "disagree": 0}, "on_each_pair's_order": {"agree": 1, "disagree": 0}, "mean_difference": 0.195, "mean_absolute_difference_as_percent_of_the_mean_size": 23.2, "mean_absolute_difference_in_changes_between_members_as_percent_of_their_mean_size": 875.0}, "RPBE against r²SCAN+rVV10": {"on_each_member's_sign": {"agree": 0, "disagree": 2}, "on_each_pair's_order": {"agree": 0, "disagree": 1}, "mean_difference": 1.09, "mean_absolute_difference_as_percent_of_the_mean_size": 130.4, "mean_absolute_difference_in_changes_between_members_as_percent_of_their_mean_size": 375.0}}}, {"quantity": "the reaction energy, in eV", "methods_and_checks": [{"for": ["hydroxylated bixbyite In₂O₃(111), with 3.4 bridging OH per nm²"], "about": "Plane-wave PAW DFT on slabs in the DFT code, with no zero-point terms. A learned potential proposed the structures, r²SCAN+rVV10 converged them, and any other method is a single point on those. This sort of step hasn't been checked against measurements. Where 17 of our saddles' energies from the gas were set against experiments, mostly for small molecules on silicon and metals, r²SCAN+rVV10 was off by 0.38 eV on average (70% of their mean size), and too low in 16. On the same structures the error was 0.30 eV (55%) in rev-vdW-DF2, 0.28 eV (51%) in RPBE. RPBE has no dispersion term, so can put a state that dispersion binds, as it does a large adsorbed molecule, far too high. The methods' agreement is therefore also counted without it."}, {"for": ["α-cristobalite SiO₂(101) with 4.9 single silanols per nm²"], "about": "Plane-wave PAW DFT on slabs in the DFT code, with no zero-point terms. A learned potential proposed the structures, r²SCAN+rVV10 converged them, and any other method is a single point on those. This sort of step hasn't been checked against measurements. Where 17 of our saddles' energies from the gas were set against experiments, mostly for small molecules on silicon and metals, r²SCAN+rVV10 was off by 0.38 eV on average (70% of their mean size), and too low in 16. On the same structures the error was 0.30 eV (55%) in rev-vdW-DF2, 0.28 eV (51%) in RPBE. RPBE has no dispersion term, so can put a state that dispersion binds, as it does a large adsorbed molecule, far too high. The methods' agreement is therefore also counted without it. A value “on a cluster” is a hybrid's on the slab, corrected to the named method on a cluster that is cut from it, and so isn't independent of that hybrid's."}], "members": [{"member": "hydroxylated bixbyite In₂O₃(111), with 3.4 bridging OH per nm²", "note": "Its own record lists a doubt. In RPBE another of its products lies lower.", "r²SCAN+rVV10": -2.58, "HSE06-D3(BJ)": -2.43, "rev-vdW-DF2": -2.18, "RPBE": -1.14, "ωB97M-V": -2.73}, {"member": "α-cristobalite SiO₂(101) with 4.9 single silanols per nm²", "note": "Its own record lists a doubt.", "r²SCAN+rVV10": -2.36, "HSE06-D3(BJ)": -2.35, "rev-vdW-DF2": -2.1, "RPBE": -1.43, "ωB97M-V": -2.51}], "agreement": {"margin": 0.03, "all methods but RPBE": {"on_each_member's_sign": {"agree": 2, "disagree": 0}, "on_each_pair's_order": {"agree": 1, "disagree": 0}}, "all methods": {"on_each_member's_sign": {"agree": 2, "disagree": 0}, "on_each_pair's_order": {"agree": 0, "disagree": 1}}, "HSE06-D3(BJ) against r²SCAN+rVV10": {"on_each_member's_sign": {"agree": 2, "disagree": 0}, "on_each_pair's_order": {"agree": 1, "disagree": 0}, "mean_difference": 0.08, "mean_absolute_difference_as_percent_of_the_mean_size": 3.2, "mean_absolute_difference_in_changes_between_members_as_percent_of_their_mean_size": 63.6}, "rev-vdW-DF2 against r²SCAN+rVV10": {"on_each_member's_sign": {"agree": 2, "disagree": 0}, "on_each_pair's_order": {"agree": 1, "disagree": 0}, "mean_difference": 0.33, "mean_absolute_difference_as_percent_of_the_mean_size": 13.4, "mean_absolute_difference_in_changes_between_members_as_percent_of_their_mean_size": 63.6}, "ωB97M-V against r²SCAN+rVV10": {"on_each_member's_sign": {"agree": 2, "disagree": 0}, "on_each_pair's_order": {"agree": 1, "disagree": 0}, "mean_difference": -0.15, "mean_absolute_difference_as_percent_of_the_mean_size": 6.1, "mean_absolute_difference_in_changes_between_members_as_percent_of_their_mean_size": 0.0}, "RPBE against r²SCAN+rVV10": {"on_each_member's_sign": {"agree": 2, "disagree": 0}, "on_each_pair's_order": {"agree": 0, "disagree": 1}, "mean_difference": 1.19, "mean_absolute_difference_as_percent_of_the_mean_size": 48.0, "mean_absolute_difference_in_changes_between_members_as_percent_of_their_mean_size": 231.8}}}]}